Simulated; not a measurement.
{"material": "monolayer TiS₃ on In(001)", "family": "contacts to monolayer semiconductors", "design": {"channel": "TiS3", "contact": "In", "face": "(001)"}, "system": "monolayer TiS₃ on In(001)", "channel": "TiS₃", "contact": "In", "contact_structure": "body-centred tetragonal", "contact_face": "(001)", "method": "One unstrained sheet on a slab of the contact, relaxed in r²SCAN+rVV10 by our DFT code, with 0.1 eV of Gaussian smearing, from a structure that the learned potential PET-MAD had chosen and relaxed. The free sheet's HSE06 band edges, with spin–orbit shifts from r²SCAN in VASP, are placed by the electrostatic potential at the sheet's innermost atoms. The values are the cells' weighted mean.", "check_against_measurements": {"summary": "Against published spectra of 18 monolayers on clean conductors (such as those of Bruix et al.), hole barriers were 0.20 eV off (root mean square, and 0.64 at worst), and the change from one channel to another 0.13 eV off, while three monolayer transistors' electron barriers (Xing et al. and Liu et al.) were 0.16 to 0.63 eV under the calculated ones. The change from one contact to another is much less sure: in those spectra it was 0.23 eV off, no better than predicting no change (0.20), and in devices, mostly of thicker flakes that were calculated as one sheet, it was 0.34 eV off against 0.42, a gain that rests on one laboratory's series, with only 5 of 14 large calculated changes measured at half their size or more. One more measured contact gave no result, as its relaxation didn't settle. A later comparison, with one spectrum each of MoSSe, WSSe, PtTe₂, phosphorene, arsenene and PbI₂ (such as that of Sakano et al.), was worse: their hole barriers were 0.38 eV off (0.73 for phosphorene), and a change of channel 0.41 eV, against 0.73 for predicting none. Beyond those, only the dichalcogenides of Mo and W, PtSe₂, InSe and GaSe were compared. The other properties, the metallic compounds and most of the other contacts weren't.", "properties": {"electron barrier": {"bar": "missed, with an error of 0.23 eV in a change of contact in spectra, against 0.20 for predicting no change, though it met the bar in devices and, over all the spectra, for a change of channel", "least_change_taken_as_resolved": "0.45 eV"}, "hole barrier": {"bar": "missed, with an error of 0.23 eV in a change of contact in spectra, against 0.20 for predicting no change, though it met the bar in devices and, over all the spectra, for a change of channel", "least_change_taken_as_resolved": "0.45 eV"}}, "failed": {"a barrier's change between two contacts, against spectra": "an error in a change of 0.23 eV, against a bar of 0.40 and 0.20 for predicting no change, though it beat that against devices"}}, "limits": "This is an ideal, clean and static contact to an undoped sheet, unlike a metal that is evaporated straight onto one. The free sheet's edges are moved rigidly, which leaves out the contact's screening of the gap and the mixing of their states. Barriers read from transistors can be far lower. Only pure Fe, Co and Ni have spin, and no charge density wave is looked for, though a contact's free top layer can relax into one. The sheet can shift one thin slab's work function by up to about 0.3 eV.", "definitions": "The electron barrier is the sheet's conduction edge less the Fermi level, and the hole barrier the Fermi level less its valence edge. The spacing is between the two facing planes of atoms. The work of separation parts the two without letting either relax.", "free_sheet": {"structure": "ZrSe₃ type", "lattice_A": [3.401, 5.006], "ionisation_energy_eV": 5.817, "electron_affinity_eV": 4.702}, "values": {"electron_barrier_eV": 0.192, "hole_barrier_eV": 0.923, "work_function_of_slab_underside_eV": 4.028, "vacuum_level_change_on_adding_sheet_eV": 0.92, "rigid_work_of_separation_J_per_m2": 0.466, "spacing_between_outer_planes_A": 3.112}, "cells": [{"contact_thickness": "4 planes", "contact_strains": [0.0051, -0.0137], "area_A2": 102.15, "weight": 0.5, "values": {"electron_barrier_eV": 0.185, "hole_barrier_eV": 0.93, "work_function_of_slab_underside_eV": 4.022, "vacuum_level_change_on_adding_sheet_eV": 0.922, "rigid_work_of_separation_J_per_m2": 0.472, "spacing_between_outer_planes_A": 3.105}, "largest_force_eV_per_A": 0.027, "structure_from_learned_potential": {"cell_A": [[0.0, 10.012, 0.0], [-10.203, 0.0, 0.0], [0.0, 0.0, 30.348]], "symbols": ["Ti", "Ti", "S", "S", "S", "S", "S", "S", "Ti", "Ti", "S", "S", "S", "S", "S", "S", "Ti", "Ti", "S", "S", "S", "S", "S", "S", "Ti", "Ti", "S", "S", "S", "S", "S", "S", "Ti", "Ti", "S", "S", "S", "S", "S", "S", "Ti", "Ti", "S", "S", "S", "S", "S", "S", "In", "In", "In", "In", "In", "In", "In", "In", "In", "In", "In", "In", "In", "In", "In", "In", "In", "In", "In", "In", "In", "In", "In", "In", "In", "In", "In", "In", "In", "In", "In", "In", "In", "In", "In", "In", "In", "In", "In", "In"], "positions_A": [[-6.964, 0.394, 21.857], [-5.265, 2.893, 19.192], [-6.965, 1.861, 17.671], [-5.267, 1.409, 23.347], [-6.986, 3.9, 17.639], [-5.263, 4.378, 23.343], [-6.966, 2.898, 20.942], [-5.263, 0.395, 20.076], [-6.966, 5.398, 21.858], [-5.271, 7.911, 19.19], [-6.956, 6.868, 17.681], [-5.267, 6.414, 23.344], [-6.976, 8.91, 17.657], [-5.263, 9.385, 23.345], [-6.963, 7.901, 20.945], [-5.267, 5.4, 20.078], [-3.564, 0.393, 21.857], [-1.86, 2.898, 19.193], [-3.566, 1.889, 17.631], [-1.867, 1.408, 23.347], [-3.577, 3.93, 17.698], [-1.864, 4.379, 23.343], [-3.564, 2.893, 20.942], [-1.865, 0.396, 20.077], [-3.564, 5.4, 21.854], [-1.866, 7.913, 19.19], [-3.56, 6.886, 17.676], [-1.868, 6.415, 23.346], [-3.564, 8.927, 17.642], [-1.863, 9.383, 23.344], [-3.563, 7.906, 20.94], [-1.86, 5.404, 20.077], [-0.164, 0.392, 21.856], [1.53, 2.901, 19.193], [-0.153, 1.882, 17.673], [1.534, 1.409, 23.346], [-0.182, 3.923, 17.663], [1.538, 4.379, 23.347], [-0.164, 2.901, 20.946], [1.539, 0.395, 20.081], [-0.162, 5.401, 21.859], [1.541, 7.905, 19.192], [-0.148, 6.902, 17.632], [1.535, 6.415, 23.348], [-0.169, 8.94, 17.676], [1.539, 9.384, 23.344], [-0.162, 7.901, 20.941], [1.536, 5.401, 20.077], [-3.048, 9.036, 14.584], [-2.081, 6.062, 14.538], [-1.018, 3.026, 14.467], [0.044, -0.068, 14.648], [-6.124, 8.034, 14.474], [-5.058, 4.953, 14.524], [-4.062, 1.944, 14.584], [-9.175, 6.938, 14.541], [-8.14, 4.047, 14.56], [-7.176, 1.072, 14.628], [-1.02, 8.01, 11.977], [-10.203, 5.006, 11.977], [-9.183, 2.002, 11.977], [-8.162, 9.011, 11.977], [-4.081, 7.008, 11.977], [-3.061, 4.005, 11.977], [-2.041, 1.001, 11.977], [-7.142, 6.007, 11.977], [-6.122, 3.004, 11.977], [-5.102, 0.0, 11.977], [-9.183, 7.008, 9.504], [-8.162, 4.005, 9.504], [-7.142, 1.001, 9.504], [-6.122, 8.01, 9.504], [-2.041, 6.007, 9.504], [-1.02, 3.004, 9.504], [0.0, 0.0, 9.504], [-5.102, 5.006, 9.504], [-4.081, 2.002, 9.504], [-3.061, 9.011, 9.504], [-7.142, 6.007, 7.0], [-6.122, 3.004, 7.0], [-5.102, 0.0, 7.0], [-4.081, 7.008, 7.0], [0.0, 5.006, 7.0], [-9.183, 2.002, 7.0], [-8.162, 9.011, 7.0], [-3.061, 4.005, 7.0], [-2.041, 1.001, 7.0], [-1.02, 8.01, 7.0]]}, "structure_after_dft": {"cell_A": [[0.0, 10.012, 0.0], [-10.203, 0.0, 0.0], [0.0, 0.0, 30.348]], "symbols": ["Ti", "Ti", "S", "S", "S", "S", "S", "S", "Ti", "Ti", "S", "S", "S", "S", "S", "S", "Ti", "Ti", "S", "S", "S", "S", "S", "S", "Ti", "Ti", "S", "S", "S", "S", "S", "S", "Ti", "Ti", "S", "S", "S", "S", "S", "S", "Ti", "Ti", "S", "S", "S", "S", "S", "S", "In", "In", "In", "In", "In", "In", "In", "In", "In", "In", "In", "In", "In", "In", "In", "In", "In", "In", "In", "In", "In", "In", "In", "In", "In", "In", "In", "In", "In", "In", "In", "In", "In", "In", "In", "In", "In", "In", "In", "In"], "positions_A": [[-6.964, 0.396, 21.857], [-5.254, 2.902, 19.203], [-6.964, 1.871, 17.691], [-5.264, 1.413, 23.356], [-6.972, 3.913, 17.66], [-5.262, 4.382, 23.35], [-6.963, 2.898, 20.959], [-5.262, 0.394, 20.08], [-6.964, 5.399, 21.854], [-5.272, 7.901, 19.203], [-6.964, 6.886, 17.671], [-5.263, 6.418, 23.352], [-6.969, 8.93, 17.695], [-5.264, 9.388, 23.356], [-6.964, 7.902, 20.963], [-5.266, 5.4, 20.075], [-3.564, 0.395, 21.858], [-1.857, 2.899, 19.204], [-3.567, 1.88, 17.668], [-1.862, 1.413, 23.357], [-3.563, 3.923, 17.682], [-1.863, 4.384, 23.351], [-3.562, 2.897, 20.96], [-1.866, 0.396, 20.08], [-3.563, 5.402, 21.851], [-1.87, 7.9, 19.204], [-3.561, 6.881, 17.679], [-1.864, 6.42, 23.352], [-3.562, 8.923, 17.668], [-1.863, 9.388, 23.355], [-3.566, 7.904, 20.959], [-1.86, 5.402, 20.075], [-0.163, 0.395, 21.857], [1.536, 2.901, 19.207], [-0.158, 1.87, 17.701], [1.538, 1.413, 23.355], [-0.164, 3.912, 17.665], [1.538, 4.382, 23.352], [-0.163, 2.9, 20.963], [1.539, 0.394, 20.083], [-0.162, 5.403, 21.854], [1.541, 7.9, 19.206], [-0.157, 6.891, 17.656], [1.539, 6.419, 23.353], [-0.164, 8.931, 17.693], [1.538, 9.388, 23.355], [-0.164, 7.903, 20.959], [1.538, 5.4, 20.075], [-2.976, 9.062, 14.573], [-2.073, 6.069, 14.594], [-1.066, 3.02, 14.482], [0.055, -0.05, 14.71], [-6.069, 8.034, 14.482], [-5.066, 4.946, 14.597], [-4.147, 1.92, 14.548], [-9.157, 6.957, 14.518], [-8.162, 4.031, 14.543], [-7.205, 1.051, 14.675], [-1.02, 8.01, 11.978], [-10.203, 5.006, 11.978], [-9.183, 2.002, 11.978], [-8.162, 9.011, 11.978], [-4.081, 7.008, 11.978], [-3.061, 4.005, 11.978], [-2.041, 1.001, 11.978], [-7.142, 6.007, 11.978], [-6.122, 3.004, 11.978], [-5.102, 0.0, 11.978], [-9.183, 7.008, 9.479], [-8.162, 4.005, 9.479], [-7.142, 1.001, 9.479], [-6.122, 8.01, 9.479], [-2.041, 6.007, 9.479], [-1.02, 3.004, 9.479], [0.0, 0.0, 9.479], [-5.102, 5.006, 9.479], [-4.081, 2.002, 9.479], [-3.061, 9.011, 9.479], [-7.142, 6.007, 6.967], [-6.122, 3.004, 6.967], [-5.102, 0.0, 6.967], [-4.081, 7.008, 6.967], [0.0, 5.006, 6.967], [-9.183, 2.002, 6.967], [-8.162, 9.011, 6.967], [-3.061, 4.005, 6.967], [-2.041, 1.001, 6.967], [-1.02, 8.01, 6.967]]}}, {"contact_thickness": "5 planes", "contact_strains": [0.0051, -0.0137], "area_A2": 102.15, "weight": 0.5, "values": {"electron_barrier_eV": 0.199, "hole_barrier_eV": 0.916, "work_function_of_slab_underside_eV": 4.033, "vacuum_level_change_on_adding_sheet_eV": 0.917, "rigid_work_of_separation_J_per_m2": 0.461, "spacing_between_outer_planes_A": 3.118}, "largest_force_eV_per_A": 0.014, "structure_from_learned_potential": {"cell_A": [[0.0, 10.012, 0.0], [-10.203, 0.0, 0.0], [0.0, 0.0, 32.896]], "symbols": ["Ti", "Ti", "S", "S", "S", "S", "S", "S", "Ti", "Ti", "S", "S", "S", "S", "S", "S", "Ti", "Ti", "S", "S", "S", "S", "S", "S", "Ti", "Ti", "S", "S", "S", "S", "S", "S", "Ti", "Ti", "S", "S", "S", "S", "S", "S", "Ti", "Ti", "S", "S", "S", "S", "S", "S", "In", "In", "In", "In", "In", "In", "In", "In", "In", "In", "In", "In", "In", "In", "In", "In", "In", "In", "In", "In", "In", "In", "In", "In", "In", "In", "In", "In", "In", "In", "In", "In", "In", "In", "In", "In", "In", "In", "In", "In", "In", "In", "In", "In", "In", "In", "In", "In", "In", "In"], "positions_A": [[-6.967, 0.407, 24.404], [-5.267, 2.908, 21.738], [-6.968, 1.876, 20.22], [-5.27, 1.421, 25.894], [-6.985, 3.915, 20.188], [-5.266, 4.39, 25.892], [-6.968, 2.911, 23.488], [-5.267, 0.408, 22.624], [-6.969, 5.411, 24.405], [-5.275, 7.923, 21.735], [-6.964, 6.883, 20.226], [-5.27, 6.426, 25.893], [-6.98, 8.923, 20.206], [-5.267, 9.397, 25.893], [-6.967, 7.914, 23.491], [-5.27, 5.412, 22.626], [-3.568, 0.406, 24.404], [-1.863, 2.911, 21.738], [-3.569, 1.901, 20.181], [-1.87, 1.419, 25.895], [-3.575, 3.941, 20.24], [-1.867, 4.391, 25.891], [-3.567, 2.905, 23.488], [-1.868, 0.409, 22.624], [-3.567, 5.412, 24.401], [-1.871, 7.926, 21.735], [-3.566, 6.901, 20.22], [-1.871, 6.428, 25.894], [-3.568, 8.941, 20.192], [-1.867, 9.395, 25.891], [-3.568, 7.919, 23.487], [-1.864, 5.417, 22.625], [-0.167, 0.405, 24.404], [1.528, 2.914, 21.738], [-0.156, 1.897, 20.218], [1.531, 1.421, 25.894], [-0.18, 3.936, 20.213], [1.534, 4.391, 25.894], [-0.167, 2.913, 23.492], [1.535, 0.408, 22.628], [-0.166, 5.414, 24.405], [1.537, 7.919, 21.738], [-0.155, 6.913, 20.185], [1.532, 6.427, 25.896], [-0.173, 8.952, 20.222], [1.535, 9.397, 25.892], [-0.166, 7.914, 23.488], [1.534, 5.414, 22.626], [-3.038, 9.031, 17.088], [-2.072, 6.04, 17.041], [-1.026, 3.004, 16.966], [0.044, -0.064, 17.16], [-6.112, 8.023, 16.975], [-5.065, 4.961, 17.028], [-4.078, 1.946, 17.094], [-9.174, 6.945, 17.05], [-8.15, 4.041, 17.069], [-7.176, 1.056, 17.138], [-1.02, 8.01, 14.506], [-10.203, 5.006, 14.506], [-9.183, 2.002, 14.506], [-8.162, 9.011, 14.506], [-4.081, 7.008, 14.506], [-3.061, 4.005, 14.506], [-2.041, 1.001, 14.506], [-7.142, 6.007, 14.506], [-6.122, 3.004, 14.506], [-5.102, 0.0, 14.506], [-9.183, 7.008, 12.003], [-8.162, 4.005, 12.003], [-7.142, 1.001, 12.003], [-6.122, 8.01, 12.003], [-2.041, 6.007, 12.003], [-1.02, 3.004, 12.003], [0.0, 0.0, 12.003], [-5.102, 5.006, 12.003], [-4.081, 2.002, 12.003], [-3.061, 9.011, 12.003], [-7.142, 6.007, 9.502], [-6.122, 3.004, 9.502], [-5.102, 0.0, 9.502], [-4.081, 7.008, 9.502], [0.0, 5.006, 9.502], [-9.183, 2.002, 9.502], [-8.162, 9.011, 9.502], [-3.061, 4.005, 9.502], [-2.041, 1.001, 9.502], [-1.02, 8.01, 9.502], [-5.102, 5.006, 7.0], [-4.081, 2.002, 7.0], [-3.061, 9.011, 7.0], [-2.041, 6.007, 7.0], [-8.162, 4.005, 7.0], [-7.142, 1.001, 7.0], [-6.122, 8.01, 7.0], [-1.02, 3.004, 7.0], [0.0, 0.0, 7.0], [-9.183, 7.008, 7.0]]}, "structure_after_dft": {"cell_A": [[0.0, 10.012, 0.0], [-10.203, 0.0, 0.0], [0.0, 0.0, 32.896]], "symbols": ["Ti", "Ti", "S", "S", "S", "S", "S", "S", "Ti", "Ti", "S", "S", "S", "S", "S", "S", "Ti", "Ti", "S", "S", "S", "S", "S", "S", "Ti", "Ti", "S", "S", "S", "S", "S", "S", "Ti", "Ti", "S", "S", "S", "S", "S", "S", "Ti", "Ti", "S", "S", "S", "S", "S", "S", "In", "In", "In", "In", "In", "In", "In", "In", "In", "In", "In", "In", "In", "In", "In", "In", "In", "In", "In", "In", "In", "In", "In", "In", "In", "In", "In", "In", "In", "In", "In", "In", "In", "In", "In", "In", "In", "In", "In", "In", "In", "In", "In", "In", "In", "In", "In", "In", "In", "In"], "positions_A": [[-6.966, 0.409, 24.315], [-5.258, 2.912, 21.662], [-6.967, 1.88, 20.148], [-5.266, 1.427, 25.813], [-6.968, 3.922, 20.118], [-5.266, 4.396, 25.81], [-6.965, 2.912, 23.417], [-5.265, 0.408, 22.538], [-6.968, 5.412, 24.313], [-5.275, 7.917, 21.662], [-6.97, 6.892, 20.141], [-5.266, 6.432, 25.809], [-6.968, 8.938, 20.146], [-5.267, 9.402, 25.814], [-6.968, 7.916, 23.421], [-5.268, 5.413, 22.536], [-3.566, 0.408, 24.316], [-1.859, 2.912, 21.662], [-3.569, 1.893, 20.127], [-1.865, 1.426, 25.813], [-3.562, 3.938, 20.147], [-1.866, 4.396, 25.809], [-3.564, 2.91, 23.418], [-1.868, 0.408, 22.539], [-3.566, 5.414, 24.311], [-1.872, 7.916, 21.662], [-3.57, 6.893, 20.142], [-1.866, 6.433, 25.81], [-3.561, 8.938, 20.127], [-1.866, 9.401, 25.812], [-3.568, 7.919, 23.417], [-1.863, 5.416, 22.535], [-0.166, 0.407, 24.315], [1.535, 2.912, 21.663], [-0.163, 1.886, 20.152], [1.536, 1.427, 25.812], [-0.163, 3.931, 20.133], [1.535, 4.396, 25.811], [-0.164, 2.913, 23.421], [1.536, 0.408, 22.541], [-0.165, 5.415, 24.313], [1.537, 7.915, 21.663], [-0.16, 6.907, 20.113], [1.536, 6.432, 25.811], [-0.167, 8.949, 20.154], [1.535, 9.402, 25.812], [-0.166, 7.916, 23.417], [1.535, 5.414, 22.535], [-3.025, 9.035, 17.028], [-2.055, 6.04, 17.03], [-1.062, 3.014, 16.962], [0.028, -0.022, 17.085], [-6.088, 8.018, 16.953], [-5.092, 4.981, 17.046], [-4.116, 1.969, 17.004], [-9.16, 6.982, 17.003], [-8.185, 4.019, 16.986], [-7.173, 1.029, 17.093], [-1.02, 8.01, 14.537], [-10.203, 5.006, 14.537], [-9.183, 2.002, 14.537], [-8.162, 9.011, 14.537], [-4.081, 7.008, 14.537], [-3.061, 4.005, 14.537], [-2.041, 1.001, 14.537], [-7.142, 6.007, 14.537], [-6.122, 3.004, 14.537], [-5.102, 0.0, 14.537], [-9.183, 7.008, 12.071], [-8.162, 4.005, 12.071], [-7.142, 1.001, 12.071], [-6.122, 8.01, 12.071], [-2.041, 6.007, 12.071], [-1.02, 3.004, 12.071], [0.0, 0.0, 12.071], [-5.102, 5.006, 12.071], [-4.081, 2.002, 12.071], [-3.061, 9.011, 12.071], [-7.142, 6.007, 9.634], [-6.122, 3.004, 9.634], [-5.102, 0.0, 9.634], [-4.081, 7.008, 9.634], [0.0, 5.006, 9.634], [-9.183, 2.002, 9.634], [-8.162, 9.011, 9.634], [-3.061, 4.005, 9.634], [-2.041, 1.001, 9.634], [-1.02, 8.01, 9.634], [-5.102, 5.006, 7.198], [-4.081, 2.002, 7.198], [-3.061, 9.011, 7.198], [-2.041, 6.007, 7.198], [-8.162, 4.005, 7.198], [-7.142, 1.001, 7.198], [-6.122, 8.01, 7.198], [-1.02, 3.004, 7.198], [0.0, 0.0, 7.198], [-9.183, 7.008, 7.198]]}}], "notes_on_the_results": {"notes": ["in the slab's own method the sheet's conduction edge lies at −0.18 eV from the Fermi level, so with 0.1 eV of smearing electrons enter that band and hold the Fermi level there; the electron barrier uses HSE06's edge with its spin–orbit shift, which lies at +0.37 eV from that one"]}, "run_times": ["starting structure from the learned potential PET-MAD, 2 runs (88 to 98 atoms): 34 to 40 s each on 16 vCPUs (AMD EPYC).", "r²SCAN+rVV10 relaxation in our DFT code (88 atoms): 351 s on 16 vCPUs (AMD EPYC).", "r²SCAN+rVV10 single point in our DFT code, 2 runs (88 to 98 atoms): 114 to 148 s each on 60 vCPUs (AMD EPYC).", "r²SCAN+rVV10 single points on the whole and its two parts in our DFT code (88 atoms): 234 s on 16 vCPUs (AMD EPYC).", "r²SCAN+rVV10 relaxation in our DFT code (98 atoms): 312 s on 60 vCPUs (Intel Xeon).", "r²SCAN+rVV10 single points on the whole and its two parts in our DFT code (98 atoms): 161 s on 60 vCPUs (AMD EPYC)."]}